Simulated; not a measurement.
{"material": "amorphous SiO₂/largely crystalline HfO₂ with an oxide layer of 75% Cs and 25% Ga", "family": "dipole layers between amorphous silica and largely crystalline hafnia", "design": {"dopant": "Ga", "codopant": "Cs", "share": 75}, "added_cations_1e14_per_cm2": {"Cs": 5.44, "Ga": 1.81}, "method": "Learned potentials made this structure. NEP89 quenched the two films, and PET-MAD relaxed them, and then, with every mass set to 25 u, melted the middle of the stack at 5000 K, held it at 3200 K for 4.5 ps, cooled it to 1400 K in 9 ps and then to 100 K, and relaxed it. r²SCAN at 500 eV (PAW, Γ point, dipole correction) then relaxed it for up to 12 steps, towards 0.12 eV/Å. Atoms tagged 0 stayed where the potentials put them, and those tagged 2 moved as one body. The undoped stacks' and crystalline oxides' values were calculated beforehand in the DFT code, with the same PAW files. A threshold shift is the vacuum step of a blank, which is the same stack with a layer of HfO₂, less this stack's.", "check_against_measurements": "This method missed its check: for six elements, differences between mean shifts were 0.32 V off, where 0.25 was allowed and predicting no change gives 0.44. That supports a large change's direction, and not its size. The other quantities are unchecked. No measured shift was compared for Cs. No measured shift was compared for Ga.", "limits": "There is no silicon channel, gate metal or fixed charge, and the layer was put at the interface by hand. The potentials have no explicit long-range electrostatics. PET-MAD's energies favour large dipoles more than r²SCAN's do, so it probably exaggerates differences between layers. The slab's free faces can set its gap. The melt's height is fixed by an assumed volume for each oxide, which the added thickness mostly repeats.", "note": "This is one small glass. Its step scatters from glass to glass by 0.6 to 1.2 V, depending on the layer, so only the mean of many is a prediction. A state's shares are as the DFT code divides it among the atoms, and another division would give other shares.", "zero_of_the_shifts": "The blank only adds HfO₂ to HfO₂, which should shift nothing, yet its vacuum step lies 0.26 ± 0.05 V from that of the stack with no layer, for an unknown cause. So the zero of these shifts is unsure by about that much, and those from the blank were mostly more negative than the measured ones.", "threshold_shift_of_all_cells_V": {"mean": -1.679, "standard_error": 0.126, "cells": 123, "mean_from_the_stack_with_no_layer": -1.419}, "r2SCAN": {"vacuum_step_hafnia_less_silica_eV": -1.832, "slab_gap_eV": 2.28, "highest_filled_state_shares": {"O": 0.94, "Si": 0.06, "Hf": 0.0, "Cs": 0.0, "Ga": 0.0}, "lowest_empty_state_shares": {"O": 0.45, "Si": 0.0, "Hf": 0.37, "Cs": 0.17, "Ga": 0.01}, "threshold_shift_V": 0.687, "largest_force_left_eV_per_angstrom": 0.253, "dopants": {"Cs": {"effective_coordination_number": 6.52, "oxygen_bond_angstrom": 3.164, "share_of_its_oxygens_on_Si": 0.55, "share_of_its_oxygens_on_Hf": 0.45}, "Ga": {"effective_coordination_number": 3.71, "oxygen_bond_angstrom": 1.828, "share_of_its_oxygens_on_Si": 0.5, "share_of_its_oxygens_on_Hf": 0.33}}, "Si_O_Si_bridges": 45, "oxygens_on_one_Si": 6, "O_O_bonds": 0}, "structure_from_the_learned_potentials": {"cell_angstrom": [10.5, 10.5, 30.0], "elements": "O O O O O O O O O Si O O Si Si O Si Si Si O O O O O O O Si O O O O O Si O O O O O O O O O O Si Si Si O Si O O O Si O O O Si Si O O Si Si Si O Si O Si Si O O Si O Si Si O Hf O O Hf Hf Hf O O Hf Hf O O O O Hf O O O O Hf Hf Hf Hf Hf O O O O Hf Hf O O O Hf O Hf O O O Hf Hf O O Hf O O Hf O Hf O O O Hf Hf O O O O O O Hf O O O O O O O O O O O O Cs Cs O O Ga O Ga Cs Cs Cs O Cs", "tags": "01101110110101000101001000100111001000011100110111111101000100000100111121112212122111121122111111222112222212221121222222121221111122122212111111111111111111", "positions_angstrom": [[2.528, 2.356, 7.817], [1.343, 1.59, 12.782], [9.341, 0.273, 10.68], [9.384, 2.866, 5.544], [3.235, 3.077, 11.809], [8.35, 6.364, 12.088], [5.895, 2.831, 13.176], [5.701, 1.542, 8.202], [5.193, 1.906, 10.858], [2.44, 8.895, 9.218], [9.777, 0.232, 5.814], [9.508, 8.136, 10.514], [1.121, 2.605, 8.591], [8.079, 1.19, 11.137], [4.651, 5.591, 5.274], [5.046, 5.304, 8.428], [5.757, 1.38, 6.589], [9.955, 9.541, 9.779], [10.267, 6.33, 7.63], [8.101, 3.669, 14.422], [6.161, 8.542, 7.932], [0.676, 4.146, 8.434], [2.278, 9.678, 13.155], [8.3, 8.687, 6.262], [2.06, 7.514, 8.415], [2.782, 2.344, 6.198], [3.875, 1.324, 13.487], [6.246, 7.569, 5.489], [6.214, 5.723, 7.397], [6.131, 8.61, 10.587], [1.037, 9.628, 9.758], [8.679, 6.72, 10.543], [2.756, 3.814, 5.51], [6.211, 10.37, 6.115], [7.539, 2.144, 9.945], [10.495, 1.789, 7.749], [9.468, 9.701, 8.268], [2.093, 6.323, 6.105], [4.251, 1.66, 5.976], [3.389, 9.814, 8.397], [1.192, 2.318, 10.188], [2.98, 8.417, 10.748], [6.706, 8.83, 6.435], [8.045, 3.649, 6.13], [2.345, 0.713, 13.822], [6.984, 0.195, 11.78], [3.29, 5.213, 6.093], [4.693, 9.505, 12.471], [8.442, 2.103, 12.444], [4.897, 6.613, 9.365], [4.616, 2.284, 12.332], [5.579, 3.99, 9.268], [2.979, 0.528, 11.061], [7.49, 6.826, 9.477], [1.117, 7.121, 7.144], [7.406, 2.347, 13.753], [1.428, 1.684, 5.549], [7.371, 4.934, 5.302], [9.78, 4.975, 8.396], [2.167, 1.881, 11.382], [6.162, 5.963, 5.791], [6.855, 2.518, 6.154], [9.676, 9.382, 6.697], [8.59, 4.231, 7.57], [10.389, 1.69, 6.118], [6.128, 7.685, 9.285], [3.717, 4.89, 7.623], [0.492, 8.458, 6.452], [3.228, 9.585, 11.804], [9.486, 5.409, 9.952], [5.964, 2.426, 9.522], [6.215, 9.307, 12.02], [3.536, 9.097, 24.726], [8.986, 6.413, 17.269], [5.198, 3.195, 18.916], [7.666, 7.038, 18.648], [1.787, 2.696, 24.296], [1.787, 7.945, 24.293], [0.344, 4.468, 19.239], [7.038, 6.656, 24.662], [3.611, 2.739, 20.867], [3.536, 5.281, 23.195], [5.287, 7.944, 24.294], [9.098, 0.279, 18.842], [8.891, 5.084, 19.301], [5.139, 5.725, 19.082], [3.511, 5.589, 21.132], [0.04, 0.032, 23.195], [10.311, 7.975, 20.4], [1.922, 8.377, 18.951], [0.034, 3.847, 24.719], [5.286, 9.412, 22.906], [1.694, 1.726, 20.557], [5.441, 1.647, 20.421], [5.429, 6.963, 20.702], [0.088, 9.423, 19.042], [3.597, 4.288, 19.58], [7.027, 8.055, 20.901], [0.038, 6.657, 24.662], [3.538, 1.407, 24.668], [1.787, 4.16, 22.904], [6.859, 4.522, 19.066], [3.38, 9.757, 19.473], [8.789, 9.415, 22.902], [1.789, 1.434, 22.714], [8.79, 6.686, 22.708], [8.787, 2.694, 24.288], [0.038, 9.099, 24.72], [8.773, 1.318, 20.528], [7.034, 3.845, 24.715], [5.284, 1.432, 22.708], [7.038, 1.405, 24.659], [8.57, 6.852, 20.54], [1.84, 6.982, 20.562], [5.287, 6.683, 22.71], [10.498, 5.104, 17.316], [5.285, 2.695, 24.289], [8.786, 4.164, 22.901], [8.792, 1.436, 22.706], [0.036, 5.28, 23.194], [1.789, 6.682, 22.71], [7.037, 0.029, 23.193], [0.097, 0.233, 21.039], [3.537, 3.848, 24.721], [7.326, 2.706, 19.995], [7.036, 5.281, 23.193], [3.537, 0.03, 23.199], [0.29, 5.54, 20.996], [4.971, 0.326, 18.927], [2.053, 5.69, 19.054], [3.775, 8.108, 20.572], [1.724, 0.389, 18.994], [1.79, 9.409, 22.902], [8.788, 7.947, 24.29], [6.994, 0.423, 21.074], [3.537, 6.656, 24.665], [0.037, 1.406, 24.665], [5.284, 4.162, 22.899], [3.382, 0.284, 21.093], [7.037, 9.097, 24.719], [1.967, 3.16, 18.984], [9.958, 8.193, 17.516], [6.952, 5.434, 21.018], [6.011, 5.831, 14.302], [7.36, 4.676, 17.115], [10.349, 2.719, 20.273], [10.036, 2.114, 16.412], [9.699, 9.666, 13.659], [6.999, 8.565, 13.215], [8.404, 6.547, 15.283], [7.328, 6.832, 13.552], [1.919, 0.76, 15.32], [7.203, 4.952, 15.328], [10.488, 4.395, 12.635], [4.536, 1.983, 16.292], [7.099, 9.608, 16.956], [7.37, 1.156, 14.79], [2.224, 7.066, 16.271]]}, "structure_after_r2SCAN": {"cell_angstrom": [10.5, 10.5, 30.0], "elements": "O O O O O O O O O Si O O Si Si O Si Si Si O O O O O O O Si O O O O O Si O O O O O O O O O O Si Si Si O Si O O O Si O O O Si Si O O Si Si Si O Si O Si Si O O Si O Si Si O Hf O O Hf Hf Hf O O Hf Hf O O O O Hf O O O O Hf Hf Hf Hf Hf O O O O Hf Hf O O O Hf O Hf O O O Hf Hf O O Hf O O Hf O Hf O O O Hf Hf O O O O O O Hf O O O O O O O O O O O O Cs Cs O O Ga O Ga Cs Cs Cs O Cs", "tags": "01101110110101000101001000100111001000011100110111111101000100000100111121112212122111121122111111222112222212221121222222121221111122122212111111111111111111", "positions_angstrom": [[2.528, 2.356, 7.817], [1.496, 1.819, 12.887], [9.486, 0.327, 10.616], [9.384, 2.866, 5.544], [3.336, 3.178, 11.698], [8.356, 6.548, 11.99], [6.049, 3.09, 12.939], [5.701, 1.542, 8.202], [5.243, 1.89, 10.786], [2.521, 8.704, 9.453], [9.777, 0.232, 5.814], [9.644, 8.162, 10.422], [1.121, 2.605, 8.591], [8.2, 1.252, 11.002], [4.651, 5.591, 5.274], [5.046, 5.304, 8.428], [5.757, 1.38, 6.589], [10.088, 9.575, 9.722], [10.267, 6.33, 7.63], [8.339, 3.999, 14.048], [6.161, 8.542, 7.932], [0.676, 4.146, 8.434], [2.41, 9.891, 13.327], [8.3, 8.687, 6.262], [2.06, 7.514, 8.415], [2.782, 2.344, 6.198], [4.079, 1.506, 13.422], [6.246, 7.569, 5.489], [6.214, 5.723, 7.397], [6.258, 8.517, 10.694], [1.169, 9.69, 9.545], [8.684, 6.822, 10.435], [2.756, 3.814, 5.51], [6.211, 10.37, 6.115], [7.613, 2.189, 9.819], [10.495, 1.789, 7.749], [9.468, 9.701, 8.268], [2.093, 6.323, 6.105], [4.251, 1.66, 5.976], [3.92, 9.318, 9.179], [1.21, 2.382, 10.204], [2.554, 8.34, 11.136], [6.706, 8.83, 6.435], [8.045, 3.649, 6.13], [2.564, 0.952, 13.883], [7.075, 0.282, 11.625], [3.29, 5.213, 6.093], [4.699, 9.619, 12.347], [8.583, 2.221, 12.254], [4.904, 6.586, 9.403], [4.743, 2.434, 12.22], [5.601, 3.997, 9.252], [2.88, 0.571, 11.102], [7.498, 6.915, 9.376], [1.117, 7.121, 7.144], [7.578, 2.652, 13.516], [1.428, 1.684, 5.549], [7.371, 4.934, 5.302], [9.78, 4.975, 8.396], [2.211, 1.992, 11.402], [6.162, 5.963, 5.791], [6.855, 2.518, 6.154], [9.676, 9.382, 6.697], [8.59, 4.231, 7.57], [10.389, 1.69, 6.118], [6.066, 7.742, 9.305], [3.717, 4.89, 7.623], [0.492, 8.458, 6.452], [3.171, 9.649, 11.856], [9.458, 5.447, 9.925], [6.02, 2.447, 9.478], [6.245, 9.453, 11.972], [3.925, 9.846, 24.306], [9.304, 6.965, 16.927], [5.584, 3.903, 18.564], [7.829, 7.474, 18.239], [2.176, 3.446, 23.876], [2.177, 8.695, 23.873], [0.756, 5.173, 18.822], [7.428, 7.406, 24.242], [3.978, 3.471, 20.501], [3.925, 6.031, 22.775], [5.676, 8.694, 23.874], [9.461, 0.987, 18.439], [9.327, 5.835, 18.929], [5.488, 6.408, 18.694], [3.893, 6.338, 20.726], [0.43, 0.781, 22.775], [10.697, 8.713, 20.075], [2.263, 9.101, 18.557], [0.424, 4.596, 24.299], [5.675, 10.161, 22.486], [2.07, 2.445, 20.138], [5.817, 2.369, 20.028], [5.844, 7.699, 20.254], [0.446, 10.132, 18.691], [3.978, 5.0, 19.206], [7.454, 8.808, 20.402], [0.427, 7.407, 24.242], [3.927, 2.156, 24.248], [2.177, 4.91, 22.484], [7.238, 5.243, 18.705], [3.746, 10.503, 19.024], [9.178, 10.165, 22.482], [2.178, 2.184, 22.294], [9.179, 7.436, 22.288], [9.176, 3.444, 23.869], [0.427, 9.848, 24.3], [9.145, 2.05, 20.114], [7.423, 4.595, 24.295], [5.673, 2.182, 22.288], [7.427, 2.155, 24.239], [8.971, 7.57, 20.142], [2.236, 7.703, 20.141], [5.676, 7.433, 22.29], [10.875, 5.716, 16.9], [5.674, 3.445, 23.869], [9.176, 4.913, 22.481], [9.182, 2.185, 22.286], [0.426, 6.03, 22.774], [2.179, 7.432, 22.29], [7.426, 0.778, 22.773], [0.469, 0.949, 20.625], [3.926, 4.598, 24.301], [7.71, 3.449, 19.674], [7.425, 6.03, 22.774], [3.926, 0.78, 22.779], [0.704, 6.262, 20.59], [5.337, 1.071, 18.515], [2.443, 6.406, 18.637], [4.2, 8.839, 20.081], [2.076, 1.111, 18.603], [2.179, 10.159, 22.482], [9.178, 8.697, 23.87], [7.373, 1.143, 20.659], [3.926, 7.405, 24.246], [0.426, 2.156, 24.245], [5.674, 4.911, 22.479], [3.772, 0.999, 20.664], [7.427, 9.846, 24.299], [2.367, 3.856, 18.584], [10.187, 8.768, 17.278], [7.351, 6.183, 20.644], [6.187, 6.053, 14.273], [7.899, 5.023, 16.842], [10.724, 3.432, 19.849], [10.363, 2.693, 16.066], [9.753, 9.949, 13.628], [6.993, 8.853, 13.273], [8.658, 6.934, 14.982], [7.396, 7.119, 13.424], [2.28, 1.084, 15.411], [7.565, 5.245, 15.097], [10.793, 4.795, 12.44], [4.818, 2.775, 15.971], [7.309, 10.16, 16.759], [7.516, 1.562, 14.652], [2.575, 7.806, 15.838]]}, "run_times": ["melt and quench of 2 cells with the learned potential PET-MAD, 64 runs (158 atoms): 3,193 to 6,081 s each on 4 vCPUs (AMD EPYC).", "r²SCAN relaxation, 125 runs (158 atoms): 126 to 1,366 s each on 16 vCPUs (AMD EPYC, Intel Xeon).", "HSE06 single point, 4 runs (158 atoms): 643 to 978 s each on 16 vCPUs (AMD EPYC, Intel Xeon)."]}